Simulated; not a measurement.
{"formula": "GaSeF", "space_group": "Pnnm", "property": "relaxed structure and formation energy", "method": {"name": "r²SCAN+rVV10", "program": "dft", "known_error": "On layered crystals in our tests, it missed measured formation enthalpies by 0.08 eV per atom and volumes by 1.9% on average; but in 131 F-rich crystals, r²SCAN+rVV10, mostly without a U, made every volume smaller than the measured one, by 6% on average. Its competing phases and elements may have used one too. Put on one zero, their energies agreed within 0.13 meV per atom in nine of ten, but about one magnetic run in fifty ended in another state."}, "notes": ["A learned potential took the relaxation's first steps, and DFT finished it. No distortion of lower symmetry was looked for, except any that an order of spins or orbitals brings, so the crystal may be unstable against one.", "The hull is built from a list of measured and predicted phases of these elements, in the same method. Most of those were relaxed by a learned potential and then loosely by DFT, which in a few left the potential's cell as it was.", "The formation energy is relative to α-Ga, trigonal Se and F₂ molecules.", "Our list of phases has no other structure of this formula, so none was compared.", "The gap in r²SCAN+rVV10 is typically 20 to 30% too narrow, by our tests."], "structure": {"cell": {"a": 5.15, "b": 11.728, "c": 3.801}, "sites": [["Ga", "4g", 0.0412, 0.1736, 0], ["Se", "4g", 0.1777, 0.6422, 0], ["F", "4g", 0.2138, 0.9288, 0]], "relaxed_in": "r²SCAN+rVV10", "before_relaxation": {"source": "a calculated one from the Alexandria database", "space_group": "Pnnm", "cell": {"a": 5.338, "b": 12.446, "c": 3.835}, "sites": [["Ga", "4g", 0.032, 0.1795, 0], ["Se", "4g", 0.19, 0.6467, 0], ["F", "4g", 0.2111, 0.9209, 0]]}}, "values": {"formation_energy_eV_per_atom": -1.596, "energy_above_hull_meV_per_atom": 99, "cohesive_energy_eV_per_atom": 3.8, "band_gap_eV": 3.07, "gap_is_direct": true, "least_direct_gap_eV": 3.07, "density_g_per_cm3": 4.85, "volume_Å3_per_atom": 19.13, "magnetic_order": "none", "dimensions_of_bonding": 2, "is_polar": false, "nearest_neighbours_Å": {"Ga–F": 1.78, "Ga–Se": 2.42}, "neighbours": {"Ga": "1 F at 1.78 Å and 3 Se (2 at 2.42 and 1 at 2.44 Å) [GaFSe₃ tetrahedron, angles 104 to 114°]", "Se": "3 Ga (2 at 2.42 and 1 at 2.44 Å)", "F": "1 Ga at 1.78 Å"}, "shortest_distances_of_other_pairs_Å": {"Ga–Ga": 3.67}, "lowest_mixture_of_other_formulas": [{"formula": "Ga2Se3", "space_group": "Cc", "share_of_atoms": 0.556, "formation_energy_eV_per_atom": -0.694, "structure_is_from": "the Materials Project"}, {"formula": "GaF3", "space_group": "R-3c", "share_of_atoms": 0.444, "formation_energy_eV_per_atom": -2.944, "structure_is_from": "the Materials Project"}], "energy_above_that_mixture_meV_per_atom": 99}, "notes_on_the_results": {"notes": ["Through its 3 Se and 1 F, Ga shares corners with 6 Ga (Ga–Se–Ga 98 to 104°).", "The strongest bonds, judged by their lengths, form layers, and the shortest contact between those is F–F at 2.76 Å.", "No moments survive from a start with parallel spins.", "The band gap is direct, at Γ."]}, "run_times": {"relaxation_and_ground_state": ["The learned potential PET-MAD, first guess at the structure, which DFT may not use (12 atoms): 17 s on 4 vCPUs (AMD EPYC).", "r²SCAN+rVV10 single point (12 atoms, 40 k-points, spin-polarised): 28 s on 4 vCPUs (AMD EPYC).", "r²SCAN+rVV10 relaxation (12 atoms, 40 k-points, 9 steps): 25 s on 4 vCPUs (AMD EPYC).", "r²SCAN+rVV10 relaxation (12 atoms, 180 k-points, 2 steps): 9 s on 16 vCPUs (AMD EPYC).", "r²SCAN+rVV10 single point with band energies (12 atoms, 40 k-points, bands at 86 k-points): 10 s on 16 vCPUs (AMD EPYC).", "r²SCAN+rVV10 single point with band energies (12 atoms, 40 k-points, bands at 4 k-points): 10 s on 4 vCPUs (AMD EPYC).", "Together these used 10 vCPU-minutes."]}}